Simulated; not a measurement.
{"formula": "MnAlF5", "space_group": "C2/c", "property": "relaxed structure and formation energy", "method": {"name": "r²SCAN+U (U = 1.7 eV on Mn)", "program": "dft", "known_error": "On oxides and halides with a U in our tests, it missed measured formation enthalpies by 0.03 eV per atom and volumes by 1% on average. Its competing phases and elements may have used any of our builds. Put on one zero, their energies agreed within 0.13 meV per atom in nine of ten, but about one magnetic run in fifty ended in another state."}, "notes": ["The hull is built from a list of measured and predicted phases of these elements, in the same method. Most of those were relaxed by a learned potential and then loosely by DFT, which in a few left the potential's cell as it was.", "The energies of the metals with a U, and of O₂, F₂ and Cl₂, each have a shift that is fitted to measured formation enthalpies.", "In our tests on fluorides of Cr and Co, the method favoured the metal's higher valence by about 0.2 eV per metal atom, which bears on the energy above the hull.", "A label such as F1 counts that element's sites, in the structure's order.", "The formation energy is relative to Mn's fitted energy, fcc Al and F₂'s fitted energy.", "In our tests on five chlorides and bromides, the gap in r²SCAN with a U was up to 1.5 eV too narrow. We have tested no fluoride, whose gap may be several eV too narrow.", "r²SCAN+U can choose the wrong magnetic order, or give one to a crystal that really has none."], "structure": {"cell": {"a": 8.4, "b": 6.174, "c": 7.171, "beta": 115.35}, "sites": [["Mn", "4e", 0, 0.4671, 0.25], ["Al", "4a", 0, 0, 0], ["F", "4e", 0, 0.0544, 0.25], ["F", "8f", 0.015, 0.2905, 0.9776], ["F", "8f", 0.2327, 0.0234, 0.6198]], "relaxed_in": "r²SCAN+U (U = 1.7 eV on Mn)", "before_relaxation": {"source": "a calculated one from the Open Quantum Materials Database", "space_group": "C2/c", "cell": {"a": 8.206, "b": 5.975, "c": 7.069, "beta": 115.19}, "sites": [["Mn", "4e", 0, 0.461, 0.25], ["Al", "4a", 0, 0, 0], ["F", "4e", 0, 0.0704, 0.25], ["F", "8f", 0.0397, 0.2925, 0.9781], ["F", "8f", 0.2328, 0.0551, 0.6267]]}}, "values": {"formation_energy_eV_per_atom": -3.473, "energy_above_hull_meV_per_atom": 13, "band_gap_eV": 5.0, "gap_is_direct": false, "least_direct_gap_eV": 5.03, "density_g_per_cm3": 3.5, "volume_Å3_per_atom": 12.0, "magnetic_order": "antiferromagnetic", "kind_of_order_is_decided_in_this_method": true, "net_moment_μB_per_formula_unit": 0.0, "dimensions_of_bonding": 3, "is_polar": false, "nearest_neighbours_Å": {"Al–F": 1.77, "Mn–F": 2.03}, "neighbours": {"Mn": "7 F at 2.03 to 2.55 Å [distorted MnF₇ pentagonal bipyramid]", "Al": "6 F (2 at 1.77, 2 at 1.81 and 2 at 1.82 Å) [AlF₆ octahedron, angles 86 to 94°]", "F1": "2 Al at 1.82 Å (159° apart) and 1 Mn at 2.55 Å", "F2": "1 Al at 1.81 Å and 2 Mn at 2.18 and 2.29 Å", "F3": "1 Al at 1.77 Å and 1 Mn at 2.03 Å (Al–F–Mn 177°)"}, "shortest_distances_of_other_pairs_Å": {"Mn–Al": 3.4, "Al–Al": 3.59, "Mn–Mn": 3.61}, "lowest_mixture_of_other_formulas": [{"formula": "AlF3", "space_group": "R-3c", "share_of_atoms": 0.571, "formation_energy_eV_per_atom": -3.886, "structure_is_from": "the Materials Project"}, {"formula": "MnF2", "space_group": "P4_2/mnm", "share_of_atoms": 0.429, "formation_energy_eV_per_atom": -2.953, "structure_is_from": "the Materials Project"}], "energy_above_that_mixture_meV_per_atom": 13}, "measured": ["Measured on MnAlF5 (Ama2): density 3.52 g/cm³ (pycnometry).", "Measured on MnAlF5 (Cmcm): volume 12.03 Å³/atom (diffraction)."], "notes_on_the_results": {"notes": ["DFT reaches this structure both by itself and after a learned potential has taken the relaxation's first steps. No distortion of lower symmetry was looked for, except any that an order of spins or orbitals brings, so the crystal may be unstable against one.", "Through its 7 F, Mn shares edges with 2 Mn and 2 Al, and corners with 4 Al. Through its 6 F, Al shares edges with 2 Mn, and corners with 4 Mn and 2 Al (Al–F–Al 159°).", "Another structure of this formula, a measured one (COD 1000348) in space group Cmcm, is level with the crystal, and has nearly the same volume.", "Occupations of the d shells' natural orbitals, out of 1 for each spin, with U = 1.7 eV on Mn: Mn, majority 1.00 × 4, 0.99 and minority 0.07, 0.05, 0.02 × 3.", "The band gap is indirect, from the zone-boundary point k = (0, 0, 0.5) to Γ. The least direct gap lies at Γ. Here k is in the reciprocal axes of the conventional cell."]}, "run_times": {"relaxation_and_ground_state": ["The learned potential PET-OMat, first guess at the structure, which DFT may not use (14 atoms): 12 s on 4 vCPUs (AMD EPYC).", "r²SCAN+U single point, 9 runs (spin-polarised): from 8 s (14 atoms, 45 k-points, light settings) to 14 s (14 atoms, 60 k-points) on 4 vCPUs (AMD EPYC), summing to 98 s.", "r²SCAN+U single point, 8 runs (spin-polarised): from 6 s (28 atoms, 24 k-points, light settings) to 17 s (14 atoms, 245 k-points) on 16 vCPUs (AMD EPYC), summing to 72 s.", "r²SCAN+U relaxation, 2 runs (14 atoms, spin-polarised): 8 s (45 k-points, 6 steps) and 18 s (60 k-points, 8 steps) on 16 vCPUs (AMD EPYC).", "r²SCAN+U single point with band energies, 2 runs (14 atoms, 245 k-points, spin-polarised): 17 s (bands at 21 k-points) and 26 s (bands at 113 k-points) on 16 vCPUs (AMD EPYC).", "Together these used 45 vCPU-minutes."]}}